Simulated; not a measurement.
{"step": "Si–H + HF → Si–F + H₂", "site": "a dangling bond on Si, backed by three Si (a centre of the Pb family)", "place": "0.9 Å into the Si from interface 1, Si(001) under Si₄O₅N₂", "stack": "Si₄O₅N₂ on Si(001)", "series": ["a molecule that takes the H off one passivated site (at H119, a dangling bond on Si, backed by three Si (a centre of the Pb family)) in a stack of Si₄O₅N₂ on Si(001), by the molecule", "the step X–H + HF → X–F + H₂ (X is the site's own atom), at the dangling bonds in a stack of Si₄O₅N₂ on Si(001)"], "model": "The clean cell has 236 atoms and is 11.5 × 11.5 Å in the plane. It repeats 18 Å of Si and 11 Å of amorphous Si₄O₅N₂, with no vacuum. In the plane the Si has r²SCAN's lattice constant (a = 5.444 Å). The film is one small, fully bonded network of about 2.4 g/cm³, which stands in for the glass. The channel's atoms with one, two and three bonds to O or N number 4, 4 and 1 at interface 1, and 4, 5 and 3 at interface 2. The cell is one of 48 networks that were annealed by switching bonds under a model of springs, with six H atoms on chosen sorts of site. The learned potential PET-MAD relaxed the lowest, and r²SCAN chose among eight for a low energy, a clean gap, a small field in the channel and a usual density. The cell was aged until 47 anneals and pushes with PET-MAD proposed nothing that r²SCAN put 0.01 eV lower. r²SCAN then relaxed its atoms and its period. A real interface has many local structures, and this is only one.", "method": "Plane-wave PAW DFT in our DFT code, with waves that fade out about a cutoff of 510 eV and end at 561, the one k-point (¼, ¼, ¼) and 0.01 eV of Gaussian smearing. A model of springs sketched routes for this step, with its possible partners and the sides from which they meet. PET-MAD and another learned potential followed those, and proposed 2 routes. The meta-GGA r²SCAN took a single point at each one's top, and relaxed the ends of each, with all atoms free in a fixed lattice. It ran a climbing-image nudged elastic band of five inner images on 1 of them. The screened hybrid HSE06 then relaxed that route's ends and band again. The values in the double range-separated hybrid HISS are single points on HSE06's structures. The values in r²SCAN+rVV10 and the GGA RPBE are single points on r²SCAN's structures. The periodic images of each stage's fitted dipole are removed by this study's own model of layered dielectrics. Every functional's start, top and end were solved with a search for lower electronic states. This is one step at one site of one model, and another mechanism can be lower. The energies have no vibrations, tunnelling or temperature.", "known_errors": "Against 10 measured activation energies of H₂'s reaction with dangling bonds and of the H's loss, with zero-point terms, HSE06 was 0.35 eV off on average (16% of their size). That missed our marks, but beat predicting no change between like cases. The others' mean misses were: HISS 0.36 eV (17%), r²SCAN 0.39 eV (18%). At the Si and Ge of a channel, its barriers counted from H₂ in the gas were on average 0.33 eV too low (21%), and its energies to free an H atom 0.48 eV too high (18%). Some of the measured barriers count from H₂ dissolved in the oxide, which could move that first error by 0.1 eV (6%) either way. Those are all in Si, SiGe, SiC or SiO₂, and no other material's, passivant's or step's energy was checked. In 162 cases drawn at random, a wider search from another seed found a top over 0.1 eV lower in r²SCAN for 11, by up to 1.05 eV (65% of its barrier). In 124 cases, VASP's r²SCAN barrier on the same structures differed by 0.01 eV on average (0.9%). A site alone was relaxed once from the clean stack's structure, with no search for lower forms. ", "notes": ["In r²SCAN another route's start, with the reactants placed otherwise, lies 0.22 eV under this one's, so the barrier from there is that much higher."], "conventions": "The reaction energy is the end's less the start's. Each is this route's own local minimum, with the reactants or the products side by side, and their lowest form can lie well under it. Atoms keep their numbers in the clean stack, but for added ones and the site's own H, which follow those, and z runs across the layers. Each near atom is given in one periodic image, so a bond may cross the cell's edge. An IAO charge is an atom's charge in our DFT code's intrinsic atomic orbitals.", "bonds_in_HSE06": {"broken": ["Si112–H237", "F238–H239"], "formed": ["Si112–F238", "H237–H239"]}, "barrier_eV": {"HSE06": 1.38, "HISS": 1.52, "r²SCAN": 1.32, "r²SCAN+rVV10": 1.31, "RPBE": 1.08}, "reverse_barrier_eV": {"HSE06": 1.96, "HISS": 2.12, "r²SCAN": 1.96, "r²SCAN+rVV10": 1.94, "RPBE": 1.79}, "reaction_energy_eV": {"HSE06": -0.58, "HISS": -0.6, "r²SCAN": -0.64, "r²SCAN+rVV10": -0.63, "RPBE": -0.71}, "eV over the neutral passivated site alone and HF in the gas": {"start": {"HSE06": 0.75, "HISS": 0.69, "r²SCAN": 0.51, "r²SCAN+rVV10": 0.34, "RPBE": 1.24}, "top": {"HSE06": 2.13, "HISS": 2.21, "r²SCAN": 1.83, "r²SCAN+rVV10": 1.65, "RPBE": 2.32}, "end": {"HSE06": 0.17, "HISS": 0.09, "r²SCAN": -0.12, "r²SCAN+rVV10": -0.29, "RPBE": 0.53}}, "eV over the neutral passivated site alone and H₂ in the gas": {"start": {"HSE06": 1.26, "HISS": 1.24, "r²SCAN": 1.26, "r²SCAN+rVV10": 1.15, "RPBE": 1.69}, "top": {"HSE06": 2.64, "HISS": 2.76, "r²SCAN": 2.58, "r²SCAN+rVV10": 2.45, "RPBE": 2.76}, "end": {"HSE06": 0.67, "HISS": 0.64, "r²SCAN": 0.62, "r²SCAN+rVV10": 0.51, "RPBE": 0.97}}, "reaction_energy_between_the_separated_parts_eV": {"HSE06": -0.51, "HISS": -0.55, "r²SCAN": -0.74, "r²SCAN+rVV10": -0.8, "RPBE": -0.44}, "agreement_of_the_functionals": {"spread_of_the_barrier": "0.44 eV, or 32% of HSE06's barrier", "all_give_the_reaction_energy_one_sign": true}, "paths": {"HSE06": {"distance_along_it_angstrom": [0.0, 1.72, 3.29, 4.81, 6.22, 7.25, 8.29], "uncorrected_energy_eV": [0.0, 0.41, 0.74, 1.38, -0.33, -0.58, -0.58], "lengths_angstrom": {"Si112–H237": [1.5, 1.52, 1.55, 2.01, 2.49, 3.15, 2.91], "Si112–F238": [4.37, 3.58, 2.88, 2.63, 1.65, 1.64, 1.64], "H237–H239": [2.77, 1.71, 1.23, 0.77, 0.75, 0.74, 0.75], "F238–H239": [0.94, 0.94, 0.98, 1.94, 1.98, 2.01, 2.55]}}, "r²SCAN": {"distance_along_it_angstrom": [0.0, 1.63, 3.28, 4.77, 6.08, 7.3, 8.33], "uncorrected_energy_eV": [0.0, 0.39, 0.74, 1.32, -0.25, -0.63, -0.64], "lengths_angstrom": {"Si112–H237": [1.5, 1.52, 1.55, 2.05, 2.44, 3.2, 2.89], "Si112–F238": [4.37, 3.66, 2.89, 2.72, 1.67, 1.65, 1.65], "H237–H239": [2.77, 1.76, 1.21, 0.77, 0.74, 0.74, 0.74], "F238–H239": [0.96, 0.95, 0.99, 1.96, 1.94, 1.98, 2.57]}}}, "hydrogen's_vibrations_in_r²SCAN": {"moving_atoms_with_all_others_held": ["H237", "H239"], "harmonic_modes_per_cm": {"start": [372, 565, 603, 690, 2094, 3196], "top": ["146i", 430, 523, 608, 706, 3929], "end": [204, 433, 489, 580, 734, 4357]}, "zero_point_energy_to_add_eV": {"barrier": {"H": -0.082, "D": -0.058}, "reverse_barrier": {"H": -0.037, "D": -0.026}, "reaction_energy": {"H": -0.045, "D": -0.032}}}, "rates": {"about": "Estimates as (kT/h) exp(−barrier/kT), with any zero-point term above, and with no entropy or tunnelling. They are for atoms that already lie as at that end, so the supply of a reactant isn't in them. A barrier under 0.15 eV has none, nor has a path with no top between its ends, or an end that is held or that lies over a dip. The isotope ratio is from the harmonic partition functions of the modes above. An error of 0.1 eV is a factor of 18 at 125 °C, and of 6 at 400 °C.", "forward at 125 °C": {"log10_per_second": {"HSE06": -3.5, "HISS": -5.3, "r²SCAN": -2.8, "r²SCAN+rVV10": -2.6, "RPBE": 0.3}, "spread_in_decades": 5.6, "rate_over_that_with_D_for_every_moving_H": 2.0}, "forward at 400 °C": {"log10_per_second": {"HSE06": 3.4, "HISS": 2.4, "r²SCAN": 3.9, "r²SCAN+rVV10": 4.0, "RPBE": 5.7}, "spread_in_decades": 3.3, "rate_over_that_with_D_for_every_moving_H": 1.6}, "reverse at 125 °C": {"log10_per_second": {"HSE06": -11.4, "HISS": -13.4, "r²SCAN": -11.4, "r²SCAN+rVV10": -11.2, "RPBE": -9.3}, "spread_in_decades": 4.1, "rate_over_that_with_D_for_every_moving_H": 1.8}, "reverse at 400 °C": {"log10_per_second": {"HSE06": -1.3, "HISS": -2.4, "r²SCAN": -1.3, "r²SCAN+rVV10": -1.1, "RPBE": 0.0}, "spread_in_decades": 2.4, "rate_over_that_with_D_for_every_moving_H": 1.6}}, "electrons_in_HSE06": {"gap of Si, eV": 1.13, "start": {"iao_charges": {"H237": -0.1, "F238": -0.42, "H239": 0.43, "Si112": -0.01}}, "top": {"iao_charges": {"H237": 0.03, "F238": -0.61, "H239": 0.09, "Si112": 0.27}, "localised orbitals over the valence edge of Si": [{"eV": 1.27, "spin": "both", "filling": 0.0, "largest_shares": {"Si112": 0.36}}]}, "end": {"iao_charges": {"H237": 0.02, "F238": -0.56, "H239": 0.0, "Si112": 0.48}}}, "ends_in_HSE06": {"start": [{"atom": "H237", "bonds_angstrom": {"Si112": 1.501}}, {"atom": "F238", "bonds_angstrom": {"H239": 0.945}}, {"atom": "H239", "bonds_angstrom": {"F238": 0.945}}, {"atom": "Si112", "bonds_angstrom": {"H237": 1.501, "Si103": 2.32, "Si104": 2.344, "Si118": 2.355}, "bond_angles_degrees": [96.4, 97.3, 99.2, 114.4, 117.4, 122.9]}], "end": [{"atom": "H237", "bonds_angstrom": {"H239": 0.746}}, {"atom": "F238", "bonds_angstrom": {"Si112": 1.642}}, {"atom": "H239", "bonds_angstrom": {"H237": 0.746}}, {"atom": "Si112", "bonds_angstrom": {"F238": 1.642, "Si103": 2.318, "Si104": 2.361, "Si118": 2.373}, "bond_angles_degrees": [93.1, 95.4, 100.8, 115.4, 115.8, 125.2]}]}, "near_atoms_in_HSE06_angstrom": {"start": {"H239": [-2.59, 1.33, 0.39], "H237": [-0.5, -0.22, -0.57], "F238": [-2.85, 1.45, 1.29], "Si112": [-0.47, -1.72, -0.55], "O222": [-0.15, 1.8, 0.94], "N134": [-1.16, -0.41, 2.37], "Si109": [-0.45, 2.48, -0.53], "Si118": [-0.36, -1.94, 1.79], "Si180": [-0.29, 1.15, 2.43], "Si105": [1.43, 1.9, -1.86], "Si104": [1.52, -2.0, -1.75], "N139": [1.36, -1.99, 2.03], "Si100": [-2.46, 1.72, -1.8], "Si163": [2.33, -0.56, 2.21], "N132": [1.26, 0.63, 3.0], "N125": [3.43, -0.54, 0.84], "Si103": [-2.4, -2.15, -1.77], "Si157": [-2.9, -0.57, 2.45], "Si113": [3.36, -1.93, -0.26], "O213": [-3.54, -0.87, 0.96], "Si93": [-2.39, -0.21, -3.15], "O191": [-0.89, 2.43, 3.35], "Si114": [3.43, 2.55, -0.78], "O205": [3.85, 2.05, 0.76], "O231": [-2.56, 3.81, 1.89], "Si182": [4.7, 0.69, 1.02], "O202": [-3.63, 0.51, 3.42], "Si115": [-4.7, 1.97, -0.83], "O199": [-5.47, 0.85, 0.17], "N136": [-4.43, 3.53, -0.16], "Si178": [-4.04, 4.16, 1.37]}, "top, those over 0.1 Å from the start": {"H239": [0.0, 0.0, 0.0], "H237": [0.65, -0.3, -0.3], "F238": [-1.89, 0.26, -0.37], "Si112": [-0.48, -1.95, -0.57], "O222": [-0.15, 1.91, 1.02], "Si109": [-0.46, 2.59, -0.47], "Si100": [-2.37, 1.52, -1.51], "O213": [-3.66, -0.86, 1.08], "O231": [-2.64, 3.52, 1.91], "O202": [-3.6, 0.6, 3.36]}, "end, those over 0.1 Å from the start": {"H239": [1.7, 0.15, 0.12], "H237": [1.07, 0.47, 0.34], "F238": [-0.72, -0.17, -0.59], "O222": [-0.27, 1.92, 1.02], "N125": [3.55, -0.65, 0.91], "O191": [-0.89, 2.39, 3.44], "O231": [-2.63, 3.54, 1.91], "O202": [-3.59, 0.57, 3.32]}}, "run_times": ["r²SCAN relaxation in our DFT code (236 atoms): 60 s on 16 vCPUs (AMD EPYC).", "r²SCAN single point with a search for lower states in our DFT code, 5 runs (236 to 238 atoms): 82 to 196 s each on 16 vCPUs (AMD EPYC, Intel Xeon).", "sketches of the reaction's routes from a model of springs: 3 s on 2 vCPUs (AMD EPYC).", "searches for saddles and their ends with a learned potential, and not DFT (238 atoms): 44 s on one shared H100.", "r²SCAN single point in our DFT code, 2 runs (238 atoms): 25 to 50 s each on 16 vCPUs (AMD EPYC, Intel Xeon).", "r²SCAN relaxation of a reaction's end in our DFT code, 5 runs (236 to 238 atoms): 57 to 196 s each on 16 vCPUs (AMD EPYC, Intel Xeon).", "search of the reaction's routes with the learned potential PET-MAD (238 atoms): 620 s on 16 vCPUs (Intel Xeon).", "r²SCAN elastic band in our DFT code (238 atoms): 1,290 s on 16 vCPUs (Intel Xeon).", "HSE06 relaxation in our DFT code (236 atoms): 245 s on 16 vCPUs (AMD EPYC).", "HSE06 single point with a search for lower states in our DFT code, 5 runs (236 to 238 atoms): 27 to 40 s each on one H200.", "HSE06 relaxation of a reaction's end in our DFT code, 3 runs (236 to 238 atoms): 12 to 13 s each on one H200.", "HSE06 elastic band in our DFT code (238 atoms): 95 s on one H200.", "HISS single point with a search for lower states in our DFT code, 5 runs (236 to 238 atoms): 43 to 53 s each on one H200.", "RPBE single point with a search for lower states in our DFT code, 5 runs (236 to 238 atoms): 63 to 248 s each on 16 vCPUs (AMD EPYC, Intel Xeon).", "r²SCAN+rVV10 single point with a search for lower states in our DFT code, 5 runs (236 to 238 atoms): 83 to 316 s each on 16 vCPUs (AMD EPYC, Intel Xeon).", "r²SCAN displacements of hydrogen in our DFT code, 3 runs (238 atoms): 179 to 459 s each on 16 vCPUs (AMD EPYC, Intel Xeon)."]}